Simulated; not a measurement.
{"material": "amorphous SiO₂/largely crystalline HfO₂ with an oxide layer of 75% Ge and 25% Pm", "family": "dipole layers between amorphous silica and largely crystalline hafnia", "design": {"dopant": "Ge", "codopant": "Pm", "share": 25}, "added_cations_1e14_per_cm2": {"Ge": 5.44, "Pm": 1.81}, "method": "Learned potentials made this structure. NEP89 quenched the two films, and PET-MAD relaxed them, and then, with every mass set to 25 u, melted the middle of the stack at 5000 K, held it at 3200 K for 4.5 ps, cooled it to 1400 K in 9 ps and then to 100 K, and relaxed it. r²SCAN in our DFT code at 500 eV (PAW, Γ point, dipole correction) then relaxed it for up to 12 steps, towards 0.12 eV/Å. Atoms tagged 0 stayed where the potentials put them, and those tagged 2 moved as one body. The undoped stacks' and crystalline oxides' values were calculated beforehand in our DFT code, with the same PAW files. A threshold shift is the vacuum step of a blank, which is the same stack with a layer of HfO₂, less this stack's. The learned potential is poor for open 4f shells, so it melted La in place of Pm, and only the DFT relaxation tells the two apart. There Pm is trivalent, with its 4f electrons held in the core, so their levels are left out of the gap.", "check_against_measurements": "This method missed its check: for six elements, differences between mean shifts were 0.32 V off, where 0.25 was allowed and predicting no change gives 0.44. That supports a large change's direction, and not its size. The other quantities are unchecked. No measured shift was compared for Ge. No measured shift was compared for Pm.", "limits": "There is no silicon channel, gate metal or fixed charge, and the layer was put at the interface by hand. The potentials have no explicit long-range electrostatics. PET-MAD's energies favour large dipoles more than r²SCAN's do, so it probably exaggerates differences between layers. The slab's free faces can set its gap. The melt's height is fixed by an assumed volume for each oxide, which the added thickness mostly repeats.", "note": "This is one small glass. Its step scatters from glass to glass by 0.6 to 1.2 V, depending on the layer, so only the mean of many is a prediction. A state's shares are as our DFT code divides it among the atoms, and another division would give other shares.", "caution": "Some of these results are doubtful; see the notes after them.", "zero_of_the_shifts": "The blank only adds HfO₂ to HfO₂, which should shift nothing, yet its vacuum step lies 0.26 ± 0.05 V from that of the stack with no layer, for an unknown cause. So the zero of these shifts is unsure by about that much, and those from the blank were mostly more negative than the measured ones. This layer's mean shift is negative from the blank and positive from the stack with no layer, so the calculation doesn't show which way it moves a threshold.", "threshold_shift_of_all_cells_V": {"mean": -0.128, "standard_error": 0.075, "cells": 126, "mean_from_the_stack_with_no_layer": 0.147}, "r2SCAN": {"vacuum_step_hafnia_less_silica_eV": -2.772, "slab_gap_eV": 3.149, "highest_filled_state_shares": {"O": 0.95, "Si": 0.04, "Hf": 0.0, "Ge": 0.0, "Pm": 0.01}, "lowest_empty_state_shares": {"O": 0.45, "Si": 0.0, "Hf": 0.39, "Ge": 0.15, "Pm": 0.01}, "threshold_shift_V": 1.155, "largest_force_left_eV_per_angstrom": 0.11, "dopants": {"Ge": {"effective_coordination_number": 4.24, "oxygen_bond_angstrom": 1.78, "share_of_its_oxygens_on_Si": 0.33, "share_of_its_oxygens_on_Hf": 0.54}, "Pm": {"effective_coordination_number": 4.32, "oxygen_bond_angstrom": 2.288, "share_of_its_oxygens_on_Si": 0.5, "share_of_its_oxygens_on_Hf": 0.5}}, "Si_O_Si_bridges": 41, "oxygens_on_one_Si": 14, "O_O_bonds": 0}, "structure_from_the_learned_potentials": {"cell_angstrom": [10.5, 10.5, 29.0], "elements": "O O O O Si O Si O O O O O Si O O Si Si Si O Si Si O O O Si O Si O O Si O O O Si O O O O O Si Si O O Si O O O O O Si Si O O O O O O Si Si O Si O O O Si Si O O Si O O Si O O Hf Hf O O O O O O O O O Hf Hf O Hf O Hf Hf Hf Hf O O Hf O Hf O O O O O O O O Hf Hf O Hf Hf Hf O O O Hf O O O O O O Hf O Hf O O O O O O Hf Hf O O O Hf O O O O Hf Hf O O O Ge O Ge O O O O O Ge Pm O O Ge Ge O O O O Pm Ge", "tags": "10110000110111101011100100001110110111110001000101110100000011100101001011211212112221121211122221221211121222221122222121121111121221211112221211111111111111111111111", "positions_angstrom": [[5.762, 8.213, 14.093], [8.443, 6.073, 7.635], [5.178, 6.319, 9.949], [3.929, 7.756, 12.316], [9.724, 2.888, 8.116], [2.887, 0.908, 7.821], [4.263, 3.494, 6.788], [10.034, 6.24, 5.625], [0.646, 9.209, 9.96], [1.939, 9.484, 12.19], [4.219, 4.968, 6.122], [10.006, 6.4, 10.169], [3.44, 1.831, 9.081], [3.434, 4.012, 12.11], [9.796, 5.618, 12.722], [7.697, 0.242, 5.646], [2.431, 3.944, 10.861], [8.454, 5.959, 6.002], [6.89, 1.677, 10.736], [0.324, 5.816, 11.471], [4.781, 4.4, 12.908], [3.634, 6.554, 7.983], [2.22, 6.694, 5.819], [8.656, 3.329, 11.67], [1.938, 1.7, 6.734], [7.77, 4.581, 5.412], [6.352, 8.117, 5.906], [4.83, 7.526, 5.761], [7.668, 5.428, 9.977], [5.917, 0.415, 10.515], [5.978, 4.722, 11.85], [3.028, 2.708, 6.032], [8.88, 8.77, 8.8], [9.025, 5.609, 9.094], [8.655, 2.882, 6.929], [9.143, 2.026, 9.368], [4.615, 5.748, 13.796], [5.001, 3.206, 13.946], [2.415, 2.466, 10.19], [8.508, 1.909, 10.872], [7.491, 9.409, 8.289], [9.236, 10.458, 5.202], [0.541, 7.594, 7.72], [2.521, 8.148, 11.592], [6.641, 9.567, 5.174], [3.904, 3.24, 8.381], [10.012, 4.357, 8.751], [6.623, 9.832, 9.56], [6.643, 8.289, 7.488], [3.639, 6.496, 9.539], [6.424, 5.936, 10.869], [2.962, 7.863, 10.046], [7.672, 0.173, 7.28], [1.357, 6.977, 11.928], [0.144, 10.117, 7.487], [0.609, 8.67, 5.319], [5.844, 3.1, 6.618], [0.024, 8.908, 8.568], [0.727, 7.261, 6.119], [7.322, 1.73, 5.094], [2.352, 7.711, 16.413], [0.926, 4.314, 11.341], [2.773, 5.199, 9.921], [1.306, 0.767, 5.562], [0.179, 10.134, 5.857], [5.0, 6.938, 14.794], [0.671, 2.4, 7.535], [6.771, 7.338, 11.679], [3.73, 6.478, 6.386], [7.495, 7.1, 5.36], [4.552, 0.965, 9.853], [7.357, 3.101, 6.0], [2.33, 5.477, 19.932], [3.587, 1.801, 16.542], [7.41, 7.119, 23.478], [1.036, 3.792, 19.69], [8.068, 0.268, 18.479], [8.558, 1.869, 23.906], [0.278, 10.335, 18.475], [8.884, 3.62, 22.093], [2.716, 3.447, 18.67], [10.334, 8.897, 20.342], [3.308, 5.366, 23.904], [0.911, 3.616, 21.9], [0.872, 8.868, 23.859], [8.608, 3.284, 16.134], [4.881, 3.194, 15.908], [8.56, 8.867, 23.906], [6.491, 3.627, 19.807], [6.159, 3.621, 21.893], [3.869, 1.8, 18.556], [3.833, 5.238, 18.431], [1.178, 7.068, 19.797], [7.411, 3.619, 23.48], [3.314, 8.873, 23.902], [6.118, 8.87, 23.847], [4.75, 8.871, 22.373], [10.243, 2.077, 20.04], [10.002, 8.87, 22.384], [3.313, 1.87, 23.902], [2.518, 9.271, 16.93], [3.63, 3.619, 22.085], [4.99, 7.15, 18.351], [10.265, 5.438, 20.289], [6.228, 6.429, 15.775], [3.634, 7.12, 22.093], [0.114, 4.28, 18.064], [4.75, 1.871, 22.372], [7.414, 0.118, 23.479], [0.869, 1.871, 23.861], [10.001, 1.87, 22.385], [2.163, 3.618, 23.483], [6.454, 0.116, 19.836], [3.995, 4.855, 16.487], [8.883, 7.122, 22.088], [6.113, 5.37, 23.85], [2.163, 7.119, 23.484], [6.16, 7.118, 21.891], [0.912, 7.122, 21.899], [2.322, 8.813, 19.885], [3.633, 0.122, 22.086], [9.669, 1.865, 17.128], [5.028, 8.874, 20.274], [2.168, 0.119, 23.484], [2.398, 0.938, 19.552], [6.458, 7.133, 19.77], [0.19, 9.733, 14.431], [7.54, 8.893, 20.065], [5.064, 1.855, 20.251], [0.866, 5.374, 23.851], [5.017, 10.49, 18.297], [8.556, 5.372, 23.902], [4.747, 5.369, 22.375], [3.898, 8.811, 18.569], [6.117, 1.872, 23.846], [10.333, 7.201, 18.362], [7.842, 7.254, 18.233], [9.065, 5.548, 18.518], [5.259, 3.447, 18.2], [8.886, 0.119, 22.093], [0.912, 0.118, 21.904], [6.161, 0.118, 21.893], [9.078, 8.909, 18.605], [9.997, 5.372, 22.378], [0.977, 7.337, 15.663], [2.526, 6.963, 17.886], [7.571, 1.89, 20.166], [9.072, 4.078, 13.157], [3.678, 7.455, 15.546], [1.179, 10.248, 19.99], [5.641, 10.083, 11.898], [9.176, 0.727, 11.683], [6.818, 2.674, 15.998], [8.134, 3.473, 18.353], [7.568, 5.387, 19.932], [10.077, 8.363, 15.306], [10.184, 9.319, 11.982], [9.443, 9.246, 16.641], [7.711, 4.741, 14.136], [5.535, 8.418, 12.373], [8.904, 1.838, 18.836], [9.719, 3.069, 14.437], [5.06, 5.278, 20.161], [8.778, 7.492, 14.51], [8.708, 5.338, 16.448], [0.903, 0.53, 16.318], [7.831, 6.173, 15.161]]}, "structure_after_r2SCAN": {"cell_angstrom": [10.5, 10.5, 29.0], "elements": "O O O O Si O Si O O O O O Si O O Si Si Si O Si Si O O O Si O Si O O Si O O O Si O O O O O Si Si O O Si O O O O O Si Si O O O O O O Si Si O Si O O O Si Si O O Si O O Si O O Hf Hf O O O O O O O O O Hf Hf O Hf O Hf Hf Hf Hf O O Hf O Hf O O O O O O O O Hf Hf O Hf Hf Hf O O O Hf O O O O O O Hf O Hf O O O O O O Hf Hf O O O Hf O O O O Hf Hf O O O Ge O Ge O O O O O Ge Pm O O Ge Ge O O O O Pm Ge", "tags": "10110000110111101011100100001110110111110001000101110100000011100101001011211212112221121211122221221211121222221122222121121111121221211112221211111111111111111111111", "positions_angstrom": [[5.874, 8.2, 14.127], [8.443, 6.073, 7.635], [5.289, 6.283, 9.899], [3.994, 7.618, 12.382], [9.724, 2.888, 8.116], [2.887, 0.908, 7.821], [4.263, 3.494, 6.788], [10.034, 6.24, 5.625], [0.652, 9.189, 9.969], [2.251, 9.571, 12.105], [4.219, 4.968, 6.122], [10.06, 6.397, 10.158], [3.461, 1.832, 9.093], [3.49, 4.008, 12.258], [9.854, 5.649, 12.739], [7.697, 0.242, 5.646], [2.527, 3.961, 10.959], [8.454, 5.959, 6.002], [6.962, 1.594, 10.842], [0.37, 5.877, 11.479], [4.875, 4.377, 13.016], [3.634, 6.554, 7.983], [2.22, 6.694, 5.819], [8.693, 3.322, 11.732], [1.938, 1.7, 6.734], [7.77, 4.581, 5.412], [6.352, 8.117, 5.906], [4.83, 7.526, 5.761], [7.733, 5.394, 10.019], [5.94, 0.385, 10.545], [6.009, 4.703, 11.892], [3.028, 2.708, 6.032], [8.882, 8.764, 8.78], [9.052, 5.617, 9.092], [8.655, 2.882, 6.929], [9.152, 2.041, 9.393], [4.788, 5.701, 13.962], [5.129, 3.167, 14.05], [2.498, 2.487, 10.262], [8.571, 1.9, 10.917], [7.491, 9.409, 8.289], [9.236, 10.458, 5.202], [0.541, 7.594, 7.72], [2.659, 8.135, 11.595], [6.641, 9.567, 5.174], [3.904, 3.24, 8.381], [10.012, 4.357, 8.751], [6.626, 9.817, 9.568], [6.643, 8.289, 7.488], [3.745, 6.481, 9.534], [6.48, 5.897, 10.892], [3.106, 7.862, 10.064], [7.672, 0.173, 7.28], [1.358, 7.107, 11.936], [0.144, 10.117, 7.487], [0.609, 8.67, 5.319], [5.844, 3.1, 6.618], [0.024, 8.908, 8.568], [0.727, 7.261, 6.119], [7.322, 1.73, 5.094], [2.628, 7.596, 16.618], [1.026, 4.387, 11.408], [2.911, 5.202, 10.019], [1.306, 0.767, 5.562], [0.179, 10.134, 5.857], [5.233, 6.914, 14.904], [0.671, 2.4, 7.535], [6.804, 7.291, 11.711], [3.73, 6.478, 6.386], [7.495, 7.1, 5.36], [4.606, 0.994, 9.858], [7.357, 3.101, 6.0], [2.656, 5.352, 20.127], [3.915, 1.688, 16.731], [7.76, 6.984, 23.674], [1.345, 3.67, 19.867], [8.386, 0.138, 18.642], [8.908, 1.734, 24.102], [0.567, 10.247, 18.706], [9.234, 3.485, 22.289], [3.04, 3.31, 18.893], [10.659, 8.755, 20.534], [3.658, 5.23, 24.099], [1.26, 3.481, 22.096], [1.221, 8.733, 24.054], [8.91, 3.149, 16.25], [5.15, 3.09, 16.012], [8.909, 8.732, 24.102], [6.824, 3.487, 19.988], [6.509, 3.486, 22.089], [4.208, 1.687, 18.725], [4.151, 5.094, 18.624], [1.496, 6.928, 19.98], [7.76, 3.484, 23.675], [3.664, 8.737, 24.098], [6.468, 8.735, 24.043], [5.1, 8.736, 22.569], [10.566, 1.97, 20.205], [10.352, 8.734, 22.58], [3.663, 1.734, 24.098], [2.745, 9.155, 17.163], [3.979, 3.484, 22.281], [5.299, 7.017, 18.561], [10.581, 5.308, 20.476], [6.47, 6.469, 15.898], [3.984, 6.984, 22.289], [0.442, 4.173, 18.237], [5.099, 1.736, 22.568], [7.763, -0.017, 23.675], [1.219, 1.735, 24.057], [10.351, 1.735, 22.581], [2.513, 3.482, 23.679], [6.784, -0.007, 20.017], [4.282, 4.72, 16.686], [9.232, 6.987, 22.284], [6.463, 5.235, 24.046], [2.513, 6.984, 23.679], [6.51, 6.982, 22.087], [1.262, 6.987, 22.095], [2.648, 8.675, 20.084], [3.983, -0.013, 22.282], [9.982, 1.739, 17.25], [5.353, 8.741, 20.467], [2.518, -0.016, 23.68], [2.75, 0.782, 19.732], [6.783, 7.001, 19.954], [0.495, 9.602, 14.544], [7.87, 8.77, 20.252], [5.402, 1.725, 20.444], [1.216, 5.238, 24.047], [5.337, 10.355, 18.496], [8.906, 5.237, 24.098], [5.097, 5.234, 22.571], [4.219, 8.684, 18.757], [6.467, 1.737, 24.042], [10.644, 7.072, 18.55], [8.153, 7.138, 18.412], [9.375, 5.418, 18.672], [5.58, 3.323, 18.39], [9.236, -0.016, 22.289], [1.262, -0.017, 22.099], [6.511, -0.017, 22.089], [9.406, 8.786, 18.791], [10.347, 5.237, 22.574], [1.276, 7.208, 15.83], [2.826, 6.839, 18.081], [7.912, 1.753, 20.346], [9.148, 4.105, 13.186], [3.971, 7.405, 15.772], [1.52, 10.117, 20.181], [5.617, 10.016, 11.902], [9.33, 0.769, 11.731], [7.1, 2.619, 16.114], [8.456, 3.338, 18.52], [7.897, 5.254, 20.102], [10.388, 8.232, 15.424], [10.561, 9.535, 12.048], [9.878, 9.134, 16.819], [7.807, 4.775, 14.178], [5.577, 8.355, 12.409], [9.239, 1.714, 18.982], [9.849, 3.12, 14.469], [5.398, 5.141, 20.363], [9.027, 7.409, 14.727], [8.909, 5.199, 16.596], [1.13, 0.283, 16.531], [8.051, 6.085, 15.312]]}, "notes_on_the_results": {"known_limit": "Where our DFT code holds a lanthanide's 4f shell in the core, it uses pslibrary's PAW files with an added f projector. That projector was set by agreement with VASP, so a repeat in VASP isn't wholly independent. "}, "run_times": ["melt and quench of 2 cells with the learned potential PET-MAD, 64 runs (167 atoms): 2,065 to 4,726 s each on 4 vCPUs (AMD EPYC, Intel Xeon).", "r²SCAN relaxation in our DFT code, 127 runs (167 atoms): 105 to 1,175 s each on 16 vCPUs (AMD EPYC, Intel Xeon).", "HSE06 single point in our DFT code, 4 runs (167 atoms): 451 to 855 s each on 16 vCPUs (AMD EPYC)."]}